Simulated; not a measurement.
{"formula": "ZrAuGa", "space_group": "P-6m2", "property": "surface energy and work function", "of": {"face": "(1 0 -1 1)", "terminations": ["Ga, with Zr at 0.15 Å beneath it as cut", "Au, with Zr at 0.15 Å beneath it as cut"]}, "method": {"name": "r²SCAN on a slab", "program": "dft", "known_error": "In our r²SCAN tests, work functions were 0.2 eV too low on average and up to 0.7 (37 faces of 16 crystals), and five elements' mean surface energies within 21% of measurement; compounds' are untested."}, "notes": ["The surface stress is rough: in our test on one face of a metal, it went from 0.8 to 1.9 N/m with the mesh and the thickness.", "The cut breaks 14.8 Zr–Au (2.89 to 3.18 Å), 14.8 Zr–Ga (2.89 to 3.18 Å), 8.9 Au–Ga (2.56 Å) and 3.0 Zr–Zr (3.40 Å) bonds per nm², for the two new faces together.", "The slab's two sides differ, so its energy and stress are their means, and any pair of numbers is in the order of the terminations.", "The slab is bare and stoichiometric. A learned potential (PET-OMat) chose its cut and starting positions, from which r²SCAN relaxed it, with its middle held. A reconstruction may have been missed, and no other thickness was tried.", "The values leave out spin–orbit coupling."], "caution": "The crystal's structure or ground state is in some doubt; see the notes after the results.", "values": {"mean_surface_energy_J_per_m2": 1.78, "work_function_eV": [4.11, 4.16], "mean_tensile_surface_stress_averaged_over_directions_N_per_m": 0.9, "outer_atoms_move_out_from_slab_middle_A": [{"Ga": 0.08}, {"Au": -0.14}]}, "structure": {"cell": {"a": 4.344, "c": 6.795}, "sites": [["Zr", "1a", 0, 0, 0], ["Zr", "1b", 0, 0, 0.5], ["Au", "2h", "1/3", "2/3", 0.2119], ["Ga", "2i", "2/3", "1/3", 0.2888]], "relaxed_in": "r²SCAN", "starting_structure": "a calculated one from the Materials Project", "slab": {"atoms": 30, "thickness_A": 16.5, "surface_cell": {"a": 4.34, "b": 8.07, "gamma": 74.4}}}, "ground_state": {"method": "r²SCAN", "program": "dft", "energy_above_hull_meV_per_atom": 0, "magnetic_order": "none"}, "notes_on_the_results": {"notes": ["Another cut of this face gives 1.78 J/m², as the mean of its two sides.", "The remaining notes are on the crystal's structure and ground state.", "Learned potentials relaxed some other structures of this formula and put them higher, and DFT didn't calculate them, so one may still be lower."]}, "run_times": {"this_property": ["The learned potential PET-OMat, first guess at the structure, which DFT may not use (6 atoms): 15 s on 4 vCPUs (AMD EPYC).", "The learned potential PET-OMat, screening and relaxations of candidate slabs, 4 runs (at most 112 atoms): from 26 s (1 face) to 3.8 min (12 faces) on 16 vCPUs, summing to 6.2 min.", "r²SCAN relaxation in a fixed cell (12 atoms, 81 k-points, cell with vacuum, 5 steps): 25 s on 4 vCPUs (AMD EPYC 9R45).", "r²SCAN relaxation in a fixed cell, 5 runs (cell with vacuum): from 50 s (24 atoms, 54 k-points, 5 steps) to 6.1 min (60 atoms, 25 k-points, 7 steps) on 16 vCPUs (AMD EPYC), summing to 13 min.", "r²SCAN single point, 4 runs: from 17 s (6 atoms, 1,690 k-points) to 2.5 min (6 atoms, 1,820 k-points) on 4 vCPUs, summing to 5.1 min.", "r²SCAN single point, 8 runs: from 41 s (12 atoms, 1,040 k-points) to 4.5 min (60 atoms, 49 k-points, cell with vacuum) on 16 vCPUs (AMD EPYC), summing to 13 min.", "Together these used 9.0 vCPU-hours.", "These runs were for 6 cuts of its faces together."]}}